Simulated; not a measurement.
{"formula": "ScAl", "space_group": "Pm-3m", "property": "surface energy and work function", "of": {"face": "(1 1 1)", "termination": "half a plane of Al, with Sc at 0.97 Å beneath it as cut"}, "method": {"name": "r²SCAN on a slab", "program": "dft", "known_error": "In our r²SCAN tests, work functions were 0.2 eV too low on average and up to 0.7 (37 faces of 16 crystals), and five elements' mean surface energies within 21% of measurement; compounds' are untested."}, "notes": ["The surface stress is rough: in our test on one face of a metal, it went from 0.8 to 1.9 N/m with the mesh and the thickness.", "The cut leaves half of one plane on each side, and a face that ends in a whole plane can have very different values.", "The cut breaks 30.5 Sc–Al (2.92 Å) and 15.2 Sc–Sc (3.37 Å) bonds per nm², for the two new faces together.", "The slab is bare and stoichiometric. A learned potential (PET-OMat) chose its cut and starting positions, from which r²SCAN relaxed it, with its middle held. A reconstruction may have been missed, and no other thickness was tried.", "The remaining notes are on the crystal's structure and ground state.", "A real form can lie above another if it is made at high pressure or temperature. DFT can also misrank two forms, as r²SCAN puts rutile above anatase, and hcp Co above bcc."], "caution": "The crystal's structure or ground state is in some doubt; see the notes after the results.", "structure": {"cell": {"a": 3.37}, "sites": [["Sc", "1a", 0, 0, 0], ["Al", "1b", 0.5, 0.5, 0.5]], "relaxed_in": "r²SCAN", "starting_structure": "a calculated one from the Materials Project", "slab": {"atoms": 32, "thickness_A": 15.6, "surface_cell": {"a": 4.77, "b": 8.26, "gamma": 90.0}}}, "values": {"surface_energy_J_per_m2": 1.57, "work_function_eV": 3.93, "tensile_surface_stress_averaged_over_directions_N_per_m": 1.6, "outer_atoms_move_out_from_slab_middle_A": {"Al": -0.23}}, "ground_state": {"method": "r²SCAN", "program": "dft", "energy_above_hull_meV_per_atom": 6, "magnetic_order": "none"}, "notes_on_the_results": {"notes": ["Another cut of this face gives 1.67 J/m², as the mean of its two sides.", "The remaining notes are on the crystal's structure and ground state.", "The crystal lies 6 meV per atom above another structure of this formula, one from OQMD in space group Pbam."]}, "run_times": {"this_property": ["The learned potential PET-OMat, first guess at the structure, which DFT may not use (2 atoms): 10 s on 4 vCPUs (AMD EPYC).", "The learned potential PET-OMat, screening and relaxations of candidate slabs, 3 runs (at most 112 atoms): from 18 s (1 face) to 63 s (7 faces) on 16 vCPUs (Intel Xeon), summing to 1.8 min.", "r²SCAN relaxation in a fixed cell, 2 runs (cell with vacuum): 23 s (10 atoms, 121 k-points, 4 steps) and 3.8 min (28 atoms, 49 k-points, 8 steps) on 4 vCPUs.", "r²SCAN single point, 4 runs: from 6 s (2 atoms, 5,780 k-points) to 2.7 min (28 atoms, 100 k-points, cell with vacuum) on 4 vCPUs, summing to 3.5 min.", "r²SCAN relaxation in a fixed cell, 2 runs (cell with vacuum, 5 steps): 10 s (16 atoms, 64 k-points) and 29 s (32 atoms, 40 k-points) on 16 vCPUs (AMD EPYC).", "r²SCAN single point, 2 runs (cell with vacuum): 15 s (16 atoms, 144 k-points) and 74 s (32 atoms, 84 k-points) on 16 vCPUs (Intel Xeon).", "r²SCAN single point, 2 runs: 24 s (2 atoms, 4,896 k-points) and 52 s (4 atoms, 2,856 k-points) on 4 vCPUs (Intel Xeon).", "Together these used 99 vCPU-minutes.", "These runs were for 4 cuts of its faces together."]}}